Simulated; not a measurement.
{"material": "amorphous Si₅₃Mg₃₉B₈ oxynitride with 27% N", "nominal_atomic_percent": {"B": 3.36, "Mg": 16.36, "N": 15.67, "O": 42.37, "Si": 22.24}, "how_its_cells_were_made": "The learned potential PET-MAD-S 1.6 cooled 6 melts of about 98 atoms (starting temperature 3900 to 4400 K) at 110 to 120 K/ps, with its pressure corrected to DFT's, to 45% of their starting temperature, and then to 300 K in a few ps. VASP, in r²SCAN+rVV10 without spin, then relaxed each glass's atoms and volume at 0 K. Springs kept the hot anions from pairing. So fast a quench leaves more disorder than a real glass has, and the composition may really crystallise or unmix.", "cell": "Number 4 of 6. One cell's values scatter about the glass's.", "atoms_in_the_cell": {"B": 3, "Mg": 16, "N": 15, "O": 40, "Si": 21}, "structure": {"method": "A learned potential's quench, last relaxed in r²SCAN+rVV10 by our DFT code.", "cubic_cell_side_angstrom": 10.247, "positions_angstrom": {"B": [[2.12, 10.21, 6.96], [1.14, 4.64, 1.71], [7.6, 10.18, 7.39]], "Mg": [[8.0, 2.39, 7.69], [6.94, 3.54, 10.02], [8.63, 5.01, 1.67], [8.1, 1.66, 2.0], [3.28, 8.15, 5.21], [8.37, 5.9, 5.61], [6.45, 7.94, 6.47], [8.56, 8.38, 1.13], [3.89, 0.84, 4.56], [9.07, 3.7, 4.0], [0.82, 0.9, 3.94], [1.9, 6.06, 3.96], [0.63, 6.44, 9.87], [5.81, 2.64, 5.76], [5.84, 9.63, 2.46], [8.25, 6.63, 8.96]], "N": [[6.81, 7.72, 9.83], [3.88, 2.32, 6.35], [10.06, 7.39, 8.15], [7.62, 0.83, 6.24], [1.68, 8.27, 3.75], [9.74, 3.06, 8.34], [4.88, 4.41, 2.91], [2.62, 6.22, 9.35], [4.19, 8.19, 9.03], [1.02, 4.32, 0.23], [6.76, 7.71, 2.23], [0.09, 6.84, 5.33], [5.96, 2.17, 1.26], [5.76, 4.72, 5.54], [2.28, 5.39, 2.11]], "O": [[0.66, 1.71, 0.2], [7.51, 7.73, 4.97], [9.07, 0.07, 1.24], [2.98, 4.49, 4.94], [4.67, 5.62, 7.93], [2.39, 1.99, 4.1], [1.37, 0.03, 2.03], [0.12, 4.37, 2.59], [5.6, 9.97, 0.22], [4.51, 1.71, 9.09], [3.85, 4.11, 0.37], [4.59, 6.52, 1.03], [9.27, 7.94, 3.04], [4.63, 7.74, 6.54], [9.75, 9.7, 4.8], [7.08, 1.57, 9.23], [8.17, 5.67, 3.58], [7.43, 3.26, 3.02], [0.93, 9.53, 7.11], [2.39, 0.82, 7.99], [2.66, 8.26, 1.11], [1.13, 2.9, 6.07], [6.86, 5.26, 0.69], [6.4, 9.5, 7.8], [6.59, 3.78, 7.94], [2.85, 9.98, 5.85], [3.94, 6.6, 4.17], [0.49, 9.36, 9.8], [8.72, 9.78, 8.08], [9.3, 1.72, 4.01], [9.21, 6.59, 0.51], [8.78, 3.23, 0.61], [3.89, 9.65, 3.07], [2.62, 3.43, 8.46], [5.35, 1.97, 3.97], [7.23, 6.24, 7.28], [2.35, 7.14, 6.85], [0.81, 5.16, 7.32], [7.36, 0.12, 3.49], [9.04, 4.05, 5.95]], "Si": [[4.52, 5.13, 4.47], [2.58, 4.5, 9.65], [0.07, 3.77, 6.96], [0.75, 6.72, 6.88], [3.45, 7.35, 0.05], [2.46, 9.07, 2.5], [10.14, 3.08, 9.96], [5.73, 1.33, 10.08], [5.76, 8.85, 9.24], [10.17, 9.06, 8.27], [8.39, 0.5, 4.68], [0.34, 0.25, 0.72], [0.07, 8.2, 4.3], [3.85, 5.01, 1.73], [6.0, 5.09, 7.16], [6.32, 6.76, 0.9], [2.61, 2.96, 5.39], [5.85, 2.95, 2.76], [3.42, 2.08, 7.96], [7.79, 7.24, 3.47], [3.78, 7.02, 7.76]]}}, "density": {"method": "The volume that VASP's r²SCAN+rVV10 gave after the learned potential's quench.", "known_error": "It was 4% from the measured density (root mean square) in 45 oxide glasses and dense films.", "g_per_cm3": 2.87}, "thermal_conductivity": {"method": "Calculated by the harmonic theory of Allen and Feldman, in r²SCAN+rVV10 without spin, by our plane-wave PAW DFT code. That relaxed the cell's atoms again at its volume, to 0.003 eV/Å, and found its force constants by perturbation theory, at 500 eV and Γ. They were interpolated to 4×4×4 wavevectors, with the long-ranged forces of the Born charges. A mode's diffusivity sums its couplings to the others by the heat flux, and we gave that sum's delta function a Gaussian's standard deviation of 1.6 meV, which is four spacings of the lower half of the modes. The modes have Bose–Einstein statistics, and the structure is frozen at every temperature. Anharmonicity, the long free paths of sound waves, any electrons' heat and a film's interfaces are left out.", "known_error": "It usually reads low, and it failed its check on films. For about 55 bulk oxide glasses at room temperature, it gave a median 0.8 of the measured value, and 0.65 to 1.1 for eight in ten. About a quarter of those were measured as diffusivities, which we multiplied by our own heat capacities. For 19 oxide and nitride films the median was 0.8 too, but that range was 0.5 to 1.6, and it predicted the changes between one laboratory's films no better than assuming none. In–Zn and In–Ga–Zn oxides read 0.45 to 0.75, and no oxide of Hf or Zr could be checked. Other temperatures are nearly unchecked, and the cold values can be much lower still, as Si₃N₄'s was at 100 K.", "at_300_k_w_per_m_k": 1.23, "along_x_y_and_z_at_300_k_w_per_m_k": [1.19, 1.16, 1.34], "by_temperature_w_per_m_k": {"100 K": 0.515, "150 K": 0.788, "200 K": 0.985, "250 K": 1.13, "300 K": 1.23, "400 K": 1.36, "500 K": 1.44, "600 K": 1.49}}, "dielectric_response": {"method": "Perturbation theory in r²SCAN+rVV10 by our DFT code, on a shifted 2×2×2 mesh, with the ions' part from the harmonic modes at Γ. One soft mode can dominate that part in a cell.", "known_error": "These weren't themselves checked against measurements. In 356 oxide cells both constants were a median 2% above those of a method in VASP, whose static constant erred by about 25% against measured oxides. That one was 1.6 to 1.8 times too high for five of nine films with much La or Zr, and only 0.4 to 0.6 of the four highest measured constants, those of Nb₂O₅, SrTa₂O₆, LaLuO₃ and a bismuth borate.", "electronic_dielectric_constant": 2.97, "static_dielectric_constant": 7.89, "mean_born_charges_e": {"B": 2.21, "Mg": 2.05, "N": -2.16, "O": -1.86, "Si": 3.2}}, "run_times": ["r²SCAN+rVV10 relaxation, perturbation theory with a field and Allen–Feldman sums in our DFT code (95 atoms): 359 s on 16 vCPUs (AMD EPYC)."]}